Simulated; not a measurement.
{"formula": "Ca9As3N2", "space_group": "P-3m1", "property": "relaxed structure and formation energy", "method": {"name": "r²SCAN", "program": "dft", "known_error": "On compounds other than oxides and halides in our tests, it missed measured formation enthalpies by 0.06 eV per atom and volumes by 1.6% on average. Its competing phases and elements may have used any of our builds. Put on one zero, their energies agreed within 0.13 meV per atom in nine of ten, but about one magnetic run in fifty ended in another state."}, "notes": ["A learned potential took the relaxation's first steps, and DFT finished it. No distortion of lower symmetry was looked for, except any that an order of spins or orbitals brings, so the crystal may be unstable against one.", "The hull is built from a list of measured and predicted phases of these elements, in the same method. Most of those were relaxed by a learned potential and then loosely by DFT, which in a few left the potential's cell as it was.", "The states at the Fermi level are averaged over about 0.1 eV.", "A label such as Ca1 counts that element's sites, in the structure's order.", "The formation energy is relative to fcc Ca, black As (not its usual form) and N₂ molecules.", "Our list of phases has no other structure of this formula, so none was compared."], "structure": {"cell": {"a": 6.735, "c": 8.257}, "sites": [["Ca", "3e", 0.5, 0, 0], ["Ca", "6i", 0.1709, 0.8291, 0.3275], ["As", "1a", 0, 0, 0], ["As", "2d", "1/3", "2/3", 0.6637], ["N", "2d", "1/3", "2/3", 0.168]], "relaxed_in": "r²SCAN", "before_relaxation": {"source": "a calculated one from the Alexandria database", "space_group": "P-3m1", "cell": {"a": 6.791, "c": 8.312}, "sites": [["Ca", "3e", 0.5, 0, 0], ["Ca", "6i", 0.171, 0.829, 0.3274], ["As", "1a", 0, 0, 0], ["As", "2d", "1/3", "2/3", 0.6648], ["N", "2d", "1/3", "2/3", 0.1685]]}}, "values": {"formation_energy_eV_per_atom": -1.071, "energy_above_hull_meV_per_atom": 105, "cohesive_energy_eV_per_atom": 3.71, "band_gap_eV": 0.0, "states_at_fermi_level_per_eV_per_atom": 0.22, "unenhanced_sommerfeld_coefficient_mJ_per_K2_per_mol_of_atoms": 0.52, "density_g_per_cm3": 3.14, "volume_Å3_per_atom": 23.17, "magnetic_order": "none", "dimensions_of_bonding": 3, "is_polar": false, "nearest_neighbours_Å": {"Ca–N": 2.31, "Ca–As": 3.36}, "neighbours": {"Ca1": "2 N at 2.39 Å (180° apart), 8 Ca (4 at 3.32 and 4 at 3.37 Å) and 4 As (2 at 3.37 and 2 at 3.39 Å) [CaN₂As₄ octahedron, uneven bonds]", "Ca2": "1 N at 2.31 Å, 4 Ca (2 at 3.28 and 2 at 3.32 Å) and 4 As (2 at 3.36 and 2 at 3.37 Å)", "As1": "12 Ca (6 at 3.36 and 6 at 3.37 Å)", "As2": "12 Ca (3 at 3.36, 6 at 3.37 and 3 at 3.39 Å)", "N": "6 Ca (3 at 2.31 and 3 at 2.39 Å)"}, "lowest_mixture_of_other_formulas": [{"formula": "Ca3AsN", "space_group": "Pnma", "share_of_atoms": 0.714, "formation_energy_eV_per_atom": -1.296, "structure_is_from": "the Materials Project"}, {"formula": "Ca5As3", "space_group": "P6_3/mcm", "share_of_atoms": 0.191, "formation_energy_eV_per_atom": -1.312, "structure_is_from": "the Materials Project"}, {"formula": "Ca", "share_of_atoms": 0.095}], "energy_above_that_mixture_meV_per_atom": 105}, "notes_on_the_results": {"notes": ["Through its 4 As and 2 N, Ca1 shares faces with 8 Ca, edges with 4 Ca, and corners with 22 Ca (Ca–N/As–Ca 118 to 180°). Through its 4 As and 1 N, Ca2 shares faces with 4 Ca, edges with 8 Ca, and corners with 21 Ca (Ca–N/As–Ca 118 to 180°).", "No moments survive from a start with parallel spins."]}, "run_times": {"relaxation_and_ground_state": ["The learned potential PET-MAD, first guess at the structure, which DFT may not use (14 atoms): 9 s on 4 vCPUs (AMD EPYC).", "r²SCAN single point, 4 runs (14 atoms): from 16 s (36 k-points, spin-polarised) to 38 s (288 k-points) on 4 vCPUs (Intel Xeon), summing to 1.7 min.", "r²SCAN relaxation (14 atoms, 144 k-points, 5 steps): 10 s on 16 vCPUs (Intel Xeon).", "r²SCAN single point with band energies (14 atoms, 144 k-points, bands at 104 k-points): 13 s on 16 vCPUs (AMD EPYC).", "Together these used 14 vCPU-minutes."]}}